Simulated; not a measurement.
{"formula": "Ba2LaAuO6", "space_group": "Fm-3m", "property": "infrared spectrum", "method": {"name": "r²SCAN, from the harmonic vibrations at Γ and the Born charges", "program": "dft", "known_error": "In our tests of r²SCAN on 200 measured infrared and Raman lines of 41 crystals, half of the frequencies were within 1.6% and nine in ten within 7%, soft ones worst, but no intensity was compared with a measurement."}, "notes": ["By symmetry, the optical modes are A1g + Eg + 2T2g, seen in Raman spectra alone; 4T1u, seen in infrared spectra alone; and T1g + T2u, seen in neither.", "Only a few kinds of bond are examined in naming a mode's motion, so it may also stretch others.", "The lines are at their harmonic, transverse frequencies, and a negative one is imaginary. Stability away from Γ wasn't calculated. Intensities are areas, averaged over directions and for a mole of the formula as it's written. A relative one has the largest as 100, and is null where symmetry forbids the line. Only the main shares of the kinetic energy are given.", "The values leave out spin–orbit coupling.", "The remaining notes are on the crystal's structure and ground state.", "In our tests on compounds of Rh, Ir, Pd, Pt or Au with oxygen or a halogen, the gap in r²SCAN was typically 30 to 50% narrower than HSE06's, which may itself be too wide."], "caution": "Some of these results are doubtful; see the notes after them.", "structure": {"cell": {"a": 8.601}, "sites": [["Ba", "8c", 0.25, 0.25, 0.25], ["La", "4a", 0, 0, 0], ["Au", "4b", 0.5, 0.5, 0.5], ["O", "24e", 0.2683, 0, 0]], "relaxed_in": "r²SCAN", "starting_structure": "a calculated one from the Open Quantum Materials Database"}, "values": {"infrared_active_lines": 4, "strongest_line_cm-1": null, "as_calculated_for_the_unstable_structure": {"strongest_line_cm-1": 594, "its_intensity_km_per_mol": 6727, "total_intensity_km_per_mol": 9199, "highest_polar_longitudinal_frequency_cm-1": 705, "lines": [{"frequency_cm-1": -74, "symmetry": "T1g", "relative_intensity": null, "raman_active": false, "kinetic_energy": "O 100%", "motion": "turns AuO₆ groups"}, {"frequency_cm-1": 81, "symmetry": "T1u", "relative_intensity": 12, "raman_active": false, "kinetic_energy": "Ba 60%, Au 21%"}, {"frequency_cm-1": 82, "symmetry": "T2g", "relative_intensity": null, "raman_active": true, "kinetic_energy": "Ba 98%"}, {"frequency_cm-1": 189, "symmetry": "T1u", "relative_intensity": 14, "raman_active": false, "kinetic_energy": "La 74%"}, {"frequency_cm-1": 266, "symmetry": "T2u", "relative_intensity": null, "raman_active": false, "kinetic_energy": "O 100%", "motion": "bends AuO₆ groups"}, {"frequency_cm-1": 304, "symmetry": "T2g", "relative_intensity": null, "raman_active": true, "kinetic_energy": "O 98%", "motion": "bends AuO₆ groups"}, {"frequency_cm-1": 326, "symmetry": "T1u", "relative_intensity": 11, "raman_active": false, "kinetic_energy": "O 72%, Au 28%", "motion": "bends AuO₆ groups"}, {"frequency_cm-1": 594, "symmetry": "T1u", "relative_intensity": 100, "raman_active": false, "kinetic_energy": "O 91%", "motion": "stretches Au–O antisymmetrically"}, {"frequency_cm-1": 641, "symmetry": "Eg", "relative_intensity": null, "raman_active": true, "kinetic_energy": "O 100%", "motion": "stretches Au–O antisymmetrically"}, {"frequency_cm-1": 703, "symmetry": "A1g", "relative_intensity": null, "raman_active": true, "kinetic_energy": "O 100%", "motion": "stretches Au–O symmetrically"}]}}, "ground_state": {"method": "r²SCAN", "program": "dft", "energy_above_hull_meV_per_atom": 14, "magnetic_order": "none"}, "notes_on_the_results": {"notes": ["No line or strength counts as a value, since the structure is unstable.", "The Born charges, as means over directions and each element's atoms, are 2.72 for Ba, 5.29 for La, 3.47 for Au and −2.37 for O. A line's dipole needn't follow from the mean Born charges, since their principal values run from −4.26 to −1.42 for O. A flat surface's strongest phonon polariton, at which the permittivity is −1, lies at 688 cm⁻¹.", "An imaginary frequency means that in r²SCAN the crystal would distort along that vibration. Moving the atoms along the vibration at 74i cm⁻¹ would lower the space group to I4/m, R-3 or C2/m, or further, depending on how its components are combined."]}, "run_times": {"this_property": ["r²SCAN DFPT Γ-point phonons, permittivity and Born charges with their ground state (10 atoms, 5×5×5 k-mesh, 7×7×7 k-mesh for the density and further k-points of its own for the field's response): 29 s on 16 vCPUs (AMD EPYC)."]}}